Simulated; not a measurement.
{"formula": "K2Cd(TeO3)2", "space_group": "R-3m", "property": "effective masses", "method": {"name": "r²SCAN without spin–orbit coupling or phonons, as the bare bands' conductivity masses, averaged over each edge's carriers at 300 K", "program": "The DFT code and BoltzTraP2 26.3.1", "known_error": "We have no test on bands as narrow as its holes', whose masses depend strongly on the functional, and whose real carriers often hop as small polarons, while in our tests the electrons' masses of 12 semiconductors were 8% off HSE06's."}, "notes": ["A carrier's mass is the harmonic mean over directions.", "The distance to the next band is the least at one k-point, among the states within 0.1 eV of the edge.", "Coordinates of k are in the reciprocal axes of the conventional cell.", "The remaining notes are on the crystal's structure and ground state.", "The gap in r²SCAN is typically 20 to 30% too narrow, by our tests."], "structure": {"cell": {"a": 5.967, "c": 19.152}, "sites": [["K", "6c", 0, 0, 0.1871], ["Cd", "3a", 0, 0, 0], ["Te", "6c", 0, 0, 0.3702], ["O", "18h", 0.162, 0.838, 0.5871]], "relaxed_in": "r²SCAN", "starting_structure": "a calculated one, made by putting other elements into a structure from the Materials Project or the Crystallography Open Database and relaxing it with the learned potential PET-OMat"}, "values": {"electron_mass_mₑ": 2.2, "electron_masses_by_direction_mₑ": {"in the ab plane": 1.5, "along c": 18}, "electron_density_of_states_mass_mₑ": 7.6, "effective_density_of_conduction_states_at_300_K_per_cm3": 5.2e+20, "conduction_bottom_at": "near k = (0.32, 0.32, 0)", "distance_to_the_next_conduction_band_eV": 0.5, "hole_mass_mₑ": 9.3, "hole_masses_by_direction_mₑ": {"in the ab plane": 7.1, "along c": 24}, "hole_density_of_states_mass_mₑ": 17, "effective_density_of_valence_states_at_300_K_per_cm3": 1.8e+21, "valence_top_at": "near k = (0.37, 0.26, 0.5)", "distance_to_the_next_valence_band_eV": 0.08}, "ground_state": {"method": "r²SCAN", "program": "dft", "energy_above_hull_meV_per_atom": 18, "magnetic_order": "none"}, "notes_on_the_results": {"notes": ["The valence band comes within 0.02 eV of its top at a point near k = (0.32, 0.32, 0) too."]}, "run_times": {"this_property": ["r²SCAN single point with band energies, 3 runs (11 atoms, 4×4×4 k-mesh): from 6 s (bands at 2 k-points) to 10 s (bands at 32 k-points) on 4 vCPUs (Intel Xeon), summing to 25 s.", "r²SCAN single point with band energies, 4 runs (11 atoms, 4×4×4 k-mesh): from 4 s (bands at 199 k-points) to 11 s (bands at 261 k-points) on 16 vCPUs, summing to 28 s.", "BoltzTraP2, band interpolation and Boltzmann transport (11 atoms, 7 bands, 496 irreducible k-points): 19 s on 4 vCPUs (Intel Xeon).", "Together these used 10 vCPU-minutes."]}}